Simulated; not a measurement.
{"formula": "Li2VO(SO4)2", "space_group": "I4cm", "property": "electric field gradients and quadrupole couplings", "method": {"name": "r²SCAN+U (U = 1 eV on V)", "program": "dft", "known_error": "In our tests on 74 crystals, none a known magnet or with a U, 83 quadrupole couplings lay typically 10% from the measured ones, but small ones can be far off, and in four salts with nearly degenerate d orbitals Fe's Mössbauer splittings were mostly 1.6 to 3 times too large."}, "notes": ["The gradients are for atoms at rest. Vzz is the tensor's principal value of largest size. A coupling is the size of eQVzz/h, for the isotope's tabulated quadrupole moment Q (Stone, IAEA, INDC(NDS)-0833, 2021). A site's number counts its element's sites in the structure's order.", "The gradients are those of the magnetic state, whose order, uneven filling of the orbitals or slight distortion can give a site a gradient or an asymmetry that the structure's symmetry forbids. Where it makes a site's atoms differ, the largest is given. An NQR line leaves out the hyperfine field of that order, which would split it.", "The remaining notes are on the crystal's structure and ground state.", "r²SCAN+U can choose the wrong magnetic order, or give one to a crystal that really has none.", "A U can give moments to a compound with one d electron that really has none, as it does the metal SrVO₃, and VO₂, whose ions really pair."], "caution": "The crystal's structure or ground state is in some doubt; see the notes after the results.", "structure": {"cell": {"a": 8.809, "c": 8.732}, "sites": [["Li", "8c", 0.1116, 0.6116, 0], ["V", "4a", 0, 0, 0.1669], ["S", "8c", 0.1953, 0.6953, 0.6426], ["O", "4a", 0, 0, 0.3476], ["O", "8c", 0.1104, 0.6104, 0.5274], ["O", "8c", 0.1552, 0.6552, 0.7969], ["O", "16d", 0.1366, 0.1755, 0.6142]], "relaxed_in": "r²SCAN+U (U = 1 eV on V)", "starting_structure": "a calculated one from the Materials Cloud three-dimensional crystals database, as copied in the data set Massive Atomic Diversity"}, "values": {"sites": {"Li": {"Vzz_1e21_V_per_m2": 0.097, "asymmetry": 0.37, "isotope": "7Li", "quadrupole_coupling_size_MHz": 0.094, "highest_NQR_line_MHz": 0.048}, "V": {"Vzz_1e21_V_per_m2": 5.9, "asymmetry": 0.0, "Vzz_axis": "along c (towards a neighbouring O)", "isotope": "51V", "quadrupole_coupling_size_MHz": 7.42, "highest_NQR_line_MHz": 1.59}, "S": {"Vzz_1e21_V_per_m2": -3.07, "asymmetry": 0.4, "isotope": "33S", "quadrupole_coupling_size_MHz": 5.15, "highest_NQR_line_MHz": 2.64}, "O1": {"Vzz_1e21_V_per_m2": -0.98, "asymmetry": 0.0, "isotope": "17O", "quadrupole_coupling_size_MHz": 0.609, "highest_NQR_line_MHz": 0.183}, "O2": {"Vzz_1e21_V_per_m2": 13.4, "asymmetry": 0.14, "isotope": "17O", "quadrupole_coupling_size_MHz": 8.27, "highest_NQR_line_MHz": 2.47}, "O3": {"Vzz_1e21_V_per_m2": 12.7, "asymmetry": 0.12, "isotope": "17O", "quadrupole_coupling_size_MHz": 7.87, "highest_NQR_line_MHz": 2.35}, "O4": {"Vzz_1e21_V_per_m2": 14.2, "asymmetry": 0.35, "isotope": "17O", "quadrupole_coupling_size_MHz": 8.81, "highest_NQR_line_MHz": 2.58}}}, "ground_state": {"method": "r²SCAN+U", "program": "dft", "energy_above_hull_meV_per_atom": 1, "magnetic_order": "antiferromagnetic"}, "notes_on_the_results": {"notes": ["By Löwdin's projections, V's d orbitals hold 3.23 electrons, and dxy + dx²−y² − (dxz + dyz)/2 − dz² is +0.21, with z along the axis of Vzz. These counts move charge from anions to cations, so they compare only between sites with like neighbours, and to about 0.03 electron. A positive imbalance makes Vzz more positive, but uneven p orbitals, which aren't counted, often outweigh it.", "The remaining notes are on the crystal's structure and ground state.", "The electrons with a U may settle in several states, and this is the lowest that a search found in this cell."]}, "run_times": {"this_property": ["r²SCAN+U single point with electric field gradients (28 atoms, 5×5×5 k-mesh, spin-polarised): 30 s on 16 vCPUs (AMD EPYC).", "r²SCAN+U single point (28 atoms, 5×5×5 k-mesh, spin-polarised): 42 s on 16 vCPUs (AMD EPYC).", "Together these used 19 vCPU-minutes."]}}